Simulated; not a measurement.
{"formula": "Ba3S4I2", "space_group": "C2/c", "property": "point defect", "of": {"defect": "S vacancy", "site": ["S", "8f", 0.2014, 0.2901, 0.4001]}, "method": {"name": "HSE06 supercell at one k-point, with the atoms held where r²SCAN+rVV10 left them after a search in PBEsol, and corrected for its size", "program": "VASP 6.6.1, with our DFT code for the band gap and the permittivities, and pydefect 0.10.1 for the correction", "known_error": "Seven anion vacancies' levels were 0.5 eV from measured ones on average."}, "notes": ["VASP then ran HSE06 on three of the defect's structures and on the perfect cell, with the atoms held. Those are the states that were stable in r²SCAN or might become so, and the hybrid hasn't tested any other charge. The valence-band top is the perfect cell's highest level, moved by r²SCAN's step from its k-point to the true top, and the gap of 3.3 eV is HSE06's by our DFT code. These values leave out spin–orbit coupling, which hardly changes the ground state's gap.", "The remaining notes are on the crystal's structure and ground state.", "The gap in r²SCAN+rVV10 is typically 20 to 30% too narrow, by our tests."], "caution": "Some of these results are doubtful; see the notes after them.", "values": {"host_band_gap_eV": 3.25, "stable_charges": null, "transition_levels": [{"charges": "0/-2", "above_valence_band_eV": null, "below_conduction_band_eV": null}]}, "structure": {"cell": {"a": 14.568, "b": 10.126, "c": 8.216, "beta": 101.91}, "sites": [["Ba", "4e", 0, 0.1776, 0.25], ["Ba", "8f", 0.1725, 0.4114, 0.7408], ["S", "8f", 0.0335, 0.4078, 0.9959], ["S", "8f", 0.2014, 0.2901, 0.4001], ["I", "8f", 0.1328, 0.0983, 0.9239]], "relaxed_in": "r²SCAN+rVV10", "starting_structure": "a calculated one from the Open Quantum Materials Database"}, "ground_state": {"method": "r²SCAN+rVV10", "program": "our DFT code", "energy_above_hull_meV_per_atom": 0, "magnetic_order": "none"}, "notes_on_the_results": {"notes": ["Charges from +2 to −2 were calculated, in a supercell of 54 atoms whose images lie 10.1 Å apart. There, at one mean-value k-point, away from Γ, VASP relaxed nine defect structures with PBEsol, and then, with r²SCAN+rVV10, the best at each charge that the defect held. A relaxation stops, often at its first step in the second functional, once it is predicted to gain under 4 meV more in the first or 8 meV in the second, and that gain is counted. One that runs out of steps may have up to 50 meV left. The size correction (after Kumagai and Oba) uses a static permittivity of 8.4 to 9.7 by axis. Of two sites it is on the one that is lowest at a charge of 0, by 0.11 eV in PBEsol. Its other charges were started only there, and on another site its levels may differ.", "The study in r²SCAN has these doubts. At a charge of −2, but for the move of the conduction-band bottom to HSE06's, electrons are bound hardly more deeply than in the perfect crystal, if at all, and may lie on the host. So that charge isn't counted. A separate search, for the crystal's doping limits, found this defect lower, with a formation energy at the valence-band top of 4.72 eV at a charge of −2, 7.35 eV at −3 and 9.35 eV at −4, though perhaps on another site. So a stable charge or a level may be missing or wrong here. Whether a charge more negative than 0 is stable isn't known, since that turns on an energy that this method can't give. The hybrid ran only on its structures, so a level beside a charge of −2 isn't settled here either.", "As the Fermi level rises through the gap, the defect's charge seems to go from 0 to −2. (0/−2) isn't settled, and came out 2.03 eV above the valence-band top and 1.22 eV below the conduction-band bottom. It takes more than one electron at once (negative U), and there the charge −1 lies 0.32 eV higher. No positive state was found to be stable in the gap.", "Counting from the valence-band top, the study from r²SCAN+rVV10's energies, in the same gap, has (0/−2) at 2.00 eV. Not all of that study's levels are settled.", "At a charge of 0, its nearest S (at first 2.10 Å away) moves about 0.3 Å inwards. At a charge of −2, its nearest S (at first 2.10 Å away) moves about 0.2 Å inwards.", "HSE06 often makes so wide a gap too narrow, by a few tenths of an eV or, in the widest, by over 2 eV, so levels may lie further from one edge or both than is given, and one just inside the true gap may be missed."]}, "run_times": {"this_property": ["Our DFT code, r²SCAN single point (18 atoms, 18 k-points): 14 s on 4 vCPUs (AMD EPYC).", "Our DFT code, r²SCAN single point (18 atoms, 72 k-points): 11 s on 16 vCPUs (AMD EPYC).", "Our DFT code, r²SCAN single point with band energies, 3 runs (18 atoms, 18 k-points): from 10 s (bands at 17 k-points) to 17 s (bands at 68 k-points) on 16 vCPUs (AMD EPYC), summing to 41 s.", "Our DFT code, HSE06 single point with band energies (18 atoms, 18 k-points, bands at 2 k-points): 2.5 min on 32 vCPUs (AMD EPYC).", "Our DFT code, r²SCAN single point with band energies (18 atoms, 36 k-points, bands at 4 k-points): 23 s on 4 vCPUs (AMD EPYC).", "Our DFT code, r²SCAN DFPT Γ-point phonons, permittivity and Born charges with their ground state (18 atoms, 30 k-points, further k-points of its own for the field's response): 71 s on 16 vCPUs (AMD EPYC).", "pydefect, finite-size charge corrections, 11 runs: 2 to 3 s each on 4 vCPUs (AMD EPYC), summing to 24 s.", "Its runs, timed or not, include those on the perfect crystal, and the semilocal search for the defect's structures."]}}